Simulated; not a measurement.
{"formula": "Sn2P2O7", "space_group": "P-1", "property": "electric field gradients and quadrupole couplings", "method": {"name": "r²SCAN+rVV10", "program": "dft", "known_error": "In our tests on 74 crystals, 83 quadrupole couplings of various elements lay typically 10% from the measured ones, and within 25% four times in five, though small ones can be far off."}, "notes": ["The gradients are for atoms at rest. Vzz is the tensor's principal value of largest size. A coupling is the size of eQVzz/h, for the isotope's tabulated quadrupole moment Q (Stone, IAEA, INDC(NDS)-0833, 2021). A site's number counts its element's sites in the structure's order.", "Spin–orbit coupling is left out, which can move the gradients at and beside Sn. In our tests it moved some heavy elements' by next to nothing, and Bi's in Bi₂Se₃ by over half.", "The remaining notes are on the crystal's structure and ground state.", "A crystal with this formula and space group has been made, but this one began from another, predicted structure, and needn't have the same arrangement of atoms.", "The gap in r²SCAN+rVV10 is typically 20 to 30% too narrow, by our tests."], "values": {"sites": {"Sn1": {"Vzz_1e21_V_per_m2": -25.3, "asymmetry": 0.11}, "Sn2": {"Vzz_1e21_V_per_m2": -22.8, "asymmetry": 0.13}, "P1": {"Vzz_1e21_V_per_m2": 5.03, "asymmetry": 0.28}, "P2": {"Vzz_1e21_V_per_m2": 4.6, "asymmetry": 0.38}, "O1": {"Vzz_1e21_V_per_m2": 10.1, "asymmetry": 0.19, "Vzz_axis": "towards a neighbouring P", "isotope": "17O", "quadrupole_coupling_size_MHz": 6.23, "highest_NQR_line_MHz": 1.86}, "O2": {"Vzz_1e21_V_per_m2": 9.07, "asymmetry": 0.34, "Vzz_axis": "towards a neighbouring P", "isotope": "17O", "quadrupole_coupling_size_MHz": 5.61, "highest_NQR_line_MHz": 1.65}, "O3": {"Vzz_1e21_V_per_m2": 9.21, "asymmetry": 0.47, "Vzz_axis": "at 15° to its shortest bond (to P)", "isotope": "17O", "quadrupole_coupling_size_MHz": 5.7, "highest_NQR_line_MHz": 1.65}, "O4": {"Vzz_1e21_V_per_m2": 10.6, "asymmetry": 0.18, "Vzz_axis": "towards a neighbouring P", "isotope": "17O", "quadrupole_coupling_size_MHz": 6.53, "highest_NQR_line_MHz": 1.95}, "O5": {"Vzz_1e21_V_per_m2": 10.2, "asymmetry": 0.28, "Vzz_axis": "towards a neighbouring P", "isotope": "17O", "quadrupole_coupling_size_MHz": 6.29, "highest_NQR_line_MHz": 1.86}, "O6": {"Vzz_1e21_V_per_m2": 13.0, "asymmetry": 0.5, "Vzz_axis": "at 25° to its shortest bond (to P)", "isotope": "17O", "quadrupole_coupling_size_MHz": 8.03, "highest_NQR_line_MHz": 2.3}, "O7": {"Vzz_1e21_V_per_m2": 9.58, "asymmetry": 0.61, "Vzz_axis": "towards a neighbouring P", "isotope": "17O", "quadrupole_coupling_size_MHz": 5.93, "highest_NQR_line_MHz": 1.67}}}, "structure": {"cell": {"a": 7.007, "b": 7.091, "c": 8.328, "alpha": 98.64, "beta": 106.34, "gamma": 116.31}, "sites": [["Sn", "2i", 0.0472, 0.1941, 0.3351], ["Sn", "2i", 0.3293, 0.62, 0.8733], ["P", "2i", 0.1534, 0.8403, 0.1614], ["P", "2i", 0.4639, 0.6895, 0.3153], ["O", "2i", 0.0403, 0.2945, 0.7819], ["O", "2i", 0.1199, 0.7284, 0.9772], ["O", "2i", 0.1953, 0.0742, 0.1864], ["O", "2i", 0.3035, 0.5249, 0.3796], ["O", "2i", 0.2861, 0.1822, 0.5566], ["O", "2i", 0.3907, 0.8723, 0.2953], ["O", "2i", 0.4447, 0.5843, 0.1306]], "relaxed_in": "r²SCAN+rVV10", "starting_structure": "a calculated one from the Alexandria database"}, "ground_state": {"method": "r²SCAN+rVV10", "program": "dft", "energy_above_hull_meV_per_atom": 9, "magnetic_order": "none"}, "notes_on_the_results": {"notes": ["By Löwdin's projections, O4's p orbital along the axis of Vzz holds 1.52 electrons, and the two across it 1.80 each on average; O5's p orbital along the axis of Vzz holds 1.52 electrons, and the two across it 1.79 each on average; O6's p orbital along the axis of Vzz holds 1.47 electrons, and the two across it 1.80 each on average. These counts move charge from anions to cations, so they compare only between sites with like neighbours, and to about 0.03 electron. In our tests such counts followed large changes of a gradient, but not always those of about 10%.", "The remaining notes are on the crystal's structure and ground state.", "The crystal lies 9 meV per atom above another structure of this formula, a measured one (COD 4000542) in space group P-1 too but with its atoms arranged differently."]}, "run_times": {"this_property": ["r²SCAN+rVV10 single point with electric field gradients (22 atoms, 120 k-points): 20 s on 16 vCPUs (AMD EPYC).", "r²SCAN+rVV10 single point (22 atoms, 120 k-points): 21 s on 16 vCPUs (AMD EPYC).", "Together these used 11 vCPU-minutes."]}}